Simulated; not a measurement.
{"step": "Si2Cl6* → SiCl2SiCl3* + Cl*", "face": "CoSi(100)", "about": "Part of a network of reactions for the thermal atomic layer deposition of CoSi on itself. The slab was cut from the crystal at rev-vdW-DF2's lattice (a = 4.419 Å), and is 7.5 Å thick, with its lowest 50% of atoms held and Co and Si outermost. In rev-vdW-DF2 it had the lowest surface energy, by only 1 to 3%, of 29 endings of 6 low-index faces that aren't polar, each in its smallest cell, at chemical potentials midway between those of the film's equilibria with its two neighbouring solids. In rev-vdW-DF2's tests of this slab with Cl, CO and an adatom, a finer k-mesh than the energies' moved an energy of adsorption by up to 0.008 eV (0.5%), a wider cell (where the site was the same) by 0.005 eV (0.3%), and more held layers by 0.01 eV (0.7%), where the percentages are of those energies' mean size. The clean slab has no moment in rev-vdW-DF2, but r²SCAN+rVV10 has a magnetic state that is 20 meV an atom lower, which isn't used.", "method": "Plane-wave PAW DFT in our DFT code. rev-vdW-DF2 made the structures and vibrations, from starts that learned potentials proposed, and r²SCAN+rVV10, optB88-vdW and RPBE are single points on those structures. optB88-vdW is close kin to rev-vdW-DF2, so their agreement shows little, and RPBE has no dispersion, so it binds large fragments too weakly. A star marks what is adsorbed. Each fragment is alone in its cell on a clean face, where a film that grows is crowded and rough. Energies are electronic, with no zero-point energy unless they say so. The slab is Co48Si48, with its lowest 48 atoms held, in a cell of 1.17 nm² by 25 Å, with a dipole correction. Its k-mesh is 2×2 shifted for structures and 3×3 for energies, which are extrapolated from a Gaussian smearing of 0.2 eV. Each energy had a search for lower electronic states. rev-vdW-DF2's also tested for a magnet, and the other methods have spin only where it found one. Wavenumbers are with the slab held still, so by the reduced mass the stretch of a bond to one of its atoms is too low, by up to about half where that atom is much the lighter. Reactants and products are each at their lowest found, and apart, from runs that aren't among those timed here. For a metal complex that any cycle doses, a whole silane, H2, O2, O3 and N2O, that is only among the forms in which it lands from the gas. Free molecules and solids were relaxed in rev-vdW-DF2 too, in cells and meshes of their own, and each method has one cutoff for them and the slab. Atoms count as bonded within 1.22 times the sum of their covalent radii plus 0.1 Å, and hollows of different stacking aren't told apart.", "search": "The learned potential PET-MAD began 18 scans and 40 guesses with the bonds half made, and refined the lowest, which it also tried at 24 other places. Another learned potential climbed from 32 copies of the lowest tops. DFT tried 4 of the lowest paths, and a lower one may exist. Moves between sites and conformers are taken to be faster than the step. One calculator jumped between all these structures, which is the likely cause of any warning on its trajectory's energy.", "known_errors": ["Against 15 barriers of small molecules on Ru, Rh, Ir and NiAl, derived from measurements (three are those of functionals that match molecular beams, one of them RPBE), the mean absolute error was 0.41 eV (46% of the mean size) in rev-vdW-DF2, 0.50 (55%) in r²SCAN+rVV10, 0.35 (39%) in optB88-vdW and 0.16 (18%) in RPBE. On average rev-vdW-DF2 put the 7 from the gas 0.56 eV (77%) too low, the 5 splittings on the surface 0.29 eV (31%) too low and the 3 recombinations 0.28 eV (22%) too high. In rev-vdW-DF2, 29 differences between them of over 0.2 eV (0.87 on average) were 58% off, and 86% had the right sign. So rev-vdW-DF2 missed our pass mark (0.2 eV and 25%, with differences under 50% off and 85% right in sign). RPBE met it. Trends between faces are barely tested. No measured case had a halogen, a precursor or a large ligand, or was on Mo or a silicide.", "A random 162 steps were searched again on PET-MAD alone, about three times as hard and from another seed. In rev-vdW-DF2 its top was over 0.1 eV lower (about 14% of a typical barrier) in 24, and that much higher in 11. Only 10 of the lower ones were converged saddles that lead to the products, and those were at most 0.5 eV lower.", "As a test of the program alone, VASP made r²SCAN+rVV10 single points on the same structures for 1099 steps of smaller fragments without spin. Its barriers differed from our DFT code's by a mean 0.004 eV (0.6% of their mean size), and by at most 0.03."], "outcome": "The top is a saddle that was converged on DFT's forces, with a negative curvature along its mode. DFT relaxations from its two sides gave the structures before and after it. Those could stop at 0.05 eV/Å, so either may be a shelf and no true minimum.", "top_above_the_reactants_eV": {"rev-vdW-DF2": 0.16, "r²SCAN+rVV10": 0.21, "optB88-vdW": 0.11, "RPBE": 0.09, "range": "0.12 eV, 84% of their mean size (0.10 eV without RPBE)"}, "top_above_the_free_molecule_eV": {"rev-vdW-DF2": -1.58, "r²SCAN+rVV10": -1.65, "optB88-vdW": -1.67, "RPBE": 0.23, "range": "1.90 eV, 148% of their mean size (0.09 eV without RPBE)", "signs": "differ, but only by RPBE's"}, "rates": {"about": "By transition-state theory, at kT/h over the highest in free energy of the top and the two sides, with no tunnelling, diffusion or count of equivalent paths. Where two fragments meet, a constant is per site, and is to be multiplied by both coverages. The adsorbate's atoms vibrate harmonically on a rigid slab, with imaginary modes and those under 50 cm⁻¹ raised to that, which understates the entropy of what is loosely bound.", "°C": [200, 300, 400], "forward": {"rev-vdW-DF2_zero_point_change_to_the_top_eV": -0.01, "rev-vdW-DF2_prefactor_over_the_top_at_300_°C_per_s": "6.7e+12", "log10_rate_constant_per_s": {"rev-vdW-DF2": [11.2, 11.5, 11.7], "r²SCAN+rVV10": [10.7, 11.1, 11.4], "optB88-vdW": [11.8, 12.0, 12.1], "RPBE": [11.9, 12.1, 12.2], "range": [1.2, 1.0, 0.8], "range_without_RPBE": [1.1, 0.9, 0.7]}}, "backward": {"rev-vdW-DF2_zero_point_change_to_the_top_eV": 0.0, "rev-vdW-DF2_prefactor_over_the_top_at_300_°C_per_s": "6.5e+12", "log10_rate_constant_per_s": {"rev-vdW-DF2": [1.6, 3.6, 5.0], "r²SCAN+rVV10": [-0.7, 1.7, 3.3], "optB88-vdW": [4.1, 5.6, 6.7], "RPBE": [2.7, 4.5, 5.7], "range": [4.8, 3.9, 3.4], "range_without_RPBE": [4.8, 3.9, 3.4]}}, "from_the_gas": {"about": "Of an ideal gas that is trapped at every collision, and then either leaves or takes this step, on 15 sites a nm².", "collisions_per_site_and_s_at_10_Pa": [4900.0, 4500.0, 4100.0], "log10_chance_per_collision": {"rev-vdW-DF2": [0.0, 0.0, 0.0], "r²SCAN+rVV10": [0.0, 0.0, 0.0], "optB88-vdW": [0.0, 0.0, 0.0], "RPBE": [-8.0, -7.4, -6.9], "range": [8.0, 7.4, 6.9], "range_without_RPBE": [0.0, 0.0, 0.0]}}}, "in_rev-vdW-DF2": {"apart": {"Si2Cl6*": "Cl to 1 Co (×3); Si to 1 Co", "Cl*": "Cl to 1 Co and 1 Si", "SiCl2SiCl3*": "Si to 2 Co and 3 Si; Cl to 1 Co; Si to 1 Co; Cl to 1 Si"}, "along_the_path": {"before": {"eV_against_the_top_on_the_structures_mesh": -0.16, "parting_Si5–Cl7_Å": 2.37, "bonded": "Cl to 1 Co (×3); Si to 1 Co"}, "top": {"eV_against_the_top_on_the_structures_mesh": 0.0, "parting_Si5–Cl7_Å": 2.87, "bonded": "Cl to 1 Co (×2); Si to 1 Co and 1 Si"}, "after": {"eV_against_the_top_on_the_structures_mesh": -0.71, "parting_Si5–Cl7_Å": 5.33, "bonded": "Cl to 1 Co; Si to 1 Co; Cl to 1 Co and 1 Si"}}, "at_the_top": {"bonds_to_the_slab_Å": {"Cl3–Co(s)": [2.38], "Si5–Co(s)": [2.26], "Si5–Si(s)": [2.93], "Cl7–Co(s)": [2.22]}, "own_bonds_Å": {"Cl1–Si2": 2.05, "Si2–Cl3": 2.17, "Si2–Cl4": 2.07, "Si2–Si5": 2.43, "Si5–Cl6": 2.19, "Si5–Cl8": 2.09}, "bader_charge_e": -0.66, "bader_charges_e": {"Cl1": -0.7, "Si2": 1.87, "Cl3": -0.67, "Cl4": -0.72, "Si5": 1.46, "Cl6": -0.67, "Cl7": -0.53, "Cl8": -0.7}, "work_function_eV": {"clean": 4.79, "with_it": 5.44}, "d_band_centre_of_the_bonded_atoms_when_clean_eV": -1.05, "largest_move_of_a_slab_atom_Å": 0.25, "wavenumbers_cm-1": "93i 27 39 56 65 71 84 95 97 103 121 131 151 179 190 209 239 267 322 348 428 498 524 557", "structure_Å": "Cl1 0.00 0.00 5.20; Si2 -0.32 -0.32 3.20; Cl3 1.70 -0.39 2.41; Cl4 -0.96 -2.27 2.96; Si5 -1.60 1.51 2.26; Cl6 0.05 2.94 2.53; Cl7 -3.83 -0.29 2.13; Cl8 -2.81 2.23 3.81; Co(s) 1.73 -0.74 0.06; Si(s) -0.40 0.26 -0.09; Co(s) -1.40 2.33 0.16; Co(s) -4.43 -0.75 0.04"}}, "notes": ["In RPBE the reactant lies above the free molecule at this structure, so that method's rates here mean little."], "run_times": ["a search for a fragment's poses with the learned potential PET-MAD (104 atoms): 1,308 s on 16 vCPUs (AMD EPYC).", "a search for a step's saddles with the learned potential PET-MAD (104 atoms): 881 s on 16 vCPUs (AMD EPYC).", "rev-vdW-DF2 search for a saddle and its ends in our DFT code, with the learned potential PET-MAD choosing the steps, 2 runs (104 atoms): 386 to 2,024 s each on 16 vCPUs (AMD EPYC).", "rev-vdW-DF2 relaxation of a slab in our DFT code (96 atoms): 26 s on 16 vCPUs (AMD EPYC).", "rev-vdW-DF2 single point on a slab in our DFT code, with a search for lower electronic states, 3 runs (96 to 104 atoms): 18 to 706 s each on 16 vCPUs (AMD EPYC).", "r²SCAN+rVV10 single point on a slab in our DFT code, with a search for lower electronic states, 2 runs (96 to 104 atoms): 173 to 237 s each on 16 vCPUs (AMD EPYC).", "optB88-vdW single point on a slab in our DFT code, with a search for lower electronic states, 2 runs (96 to 104 atoms): 42 to 63 s each on 16 vCPUs (AMD EPYC).", "RPBE single point on a slab in our DFT code, with a search for lower electronic states, 2 runs (96 to 104 atoms): 36 to 82 s each on 16 vCPUs (AMD EPYC).", "searches for saddles and their ends with a learned potential, and not DFT (104 atoms): 22 s on one shared H100.", "rev-vdW-DF2 force constants of an adsorbate by finite differences in our DFT code, 2 runs (104 atoms): 480 to 583 s each on 16 vCPUs (AMD EPYC)."]}